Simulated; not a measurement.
{"formula": "Ba2UO3N", "space_group": "Immm", "property": "effective masses", "method": {"name": "r²SCAN without spin–orbit coupling or phonons, as the bare bands' conductivity masses, averaged over each edge's carriers at 300 K", "program": "The DFT code and BoltzTraP2 26.3.1", "known_error": "We have no test on magnets or on bands as narrow as its holes', whose masses depend strongly on the functional, and whose real carriers often hop as small polarons."}, "notes": ["A carrier's mass is the harmonic mean over directions.", "The distance to the next band is the least at one k-point, among the states within 0.1 eV of the edge.", "The moments are held in their order, which a real crystal may have lost at 300 K. Another order, even of nearly the same energy, can halve or double a heavy mass.", "Values are capped at 50 mₑ. A heavier mass is only rough, and the interpolation's noise can make it far too light.", "In reality an actinide's 5f bands are much changed by spin–orbit coupling and by correlation, which are left out, so the figures for any edge that is made of them are only a rough guide.", "The remaining notes are on the crystal's structure and ground state.", "A partly filled 5f shell has several states in r²SCAN, and a calculation can end in one that is up to 0.1 eV per atom above the lowest, with another gap and another ranking of the magnetic orders.", "The ground state's moments on uranium are the spins alone, without the orbital moments that spin–orbit coupling brings. The real moments on uranium, and their order, may be quite different, or they may vanish.", "r²SCAN puts the filled 5f levels of uranium too high and the empty ones too low, so the real gap may be much wider than r²SCAN's, as it was by 1.5 to 2 eV in our tests of three dioxides.", "With spin–orbit coupling a gap in r²SCAN is usually too narrow, so it needn't be nearer the real one than the gap without.", "r²SCAN can choose the wrong magnetic order, or give one to a crystal that really has none."], "caution": "Some of these results are doubtful; see the notes after them.", "values": {"electron_mass_mₑ": 0.96, "electron_masses_by_direction_mₑ": {"along b": 0.86, "along a": 0.93, "along c": 1.1}, "electron_density_of_states_mass_mₑ": 1.4, "effective_density_of_conduction_states_at_300_K_per_cm3": 4.3e+19, "distance_to_the_next_conduction_band_of_its_spin_eV": 0.06, "hole_mass_mₑ": "over 50", "hole_masses_by_direction_mₑ": {"along a": "over 50", "along b": "over 50", "along c": "over 50"}, "hole_density_of_states_mass_mₑ": 36, "effective_density_of_valence_states_at_300_K_per_cm3": 5.5e+21, "distance_to_the_next_valence_band_of_its_spin_eV": 0.8}, "structure": {"cell": {"a": 4.31, "b": 4.426, "c": 13.584}, "sites": [["Ba", "4i", 0, 0, 0.353], ["U", "2a", 0, 0, 0], ["O", "2d", 0.5, 0, 0.5], ["O", "4i", 0, 0, 0.1616], ["N", "2b", 0, 0.5, 0.5]], "relaxed_in": "r²SCAN", "starting_structure": "a calculated one, made by putting other elements into a structure from the Materials Project or the Crystallography Open Database and relaxing it with the learned potential PET-OMat"}, "ground_state": {"method": "r²SCAN", "program": "dft", "energy_above_hull_meV_per_atom": 0, "magnetic_order": "antiferromagnetic"}, "notes_on_the_results": {"notes": ["Holes: 230 mₑ along a, 240 along b and 2700 along c, with a harmonic mean of 340. Their density-of-states mass, with all bands and valleys, is 36.3 mₑ. At the edge's own wavevector, the next band of its spin lies 1.04 eV lower. Among the states within 0.1 eV of the edge, that vertical distance falls to about 0.80 eV.", "The gap of these bands, 1.39 eV, is well under HSE06's, 3.18, so their edges may be other states than the real ones, or have other shapes.", "The magnetic cell is twice as large as the crystal's primitive cell. That folds the bands, so the next band can be the same one, brought from another wavevector."]}, "run_times": {"this_property": ["r²SCAN single point with band energies, 5 runs (14 atoms, 144 k-points, spin-polarised): from 9 s (bands at 64 k-points) to 32 s (bands at 152 k-points) on 16 vCPUs, summing to 1.8 min.", "BoltzTraP2, band interpolation and Boltzmann transport (14 atoms, 10 bands, 434 irreducible k-points): 7 s on 4 vCPUs (AMD EPYC).", "Together these used 29 vCPU-minutes."]}}